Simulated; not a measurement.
{"formula": "CaFe4Sb12", "space_group": "Im-3", "property": "sound speeds, the Debye temperature, and rough estimates of the thermal conductivity", "method": {"name": "Christoffel's equation for sound, starting from the crystal as relaxed in LDA", "program": "dft", "run_in": "LDA", "by_quantity": ["Debye temperature, longitudinal speed of sound, transverse speed of sound: LDA, from the elastic constants"], "in_general": "The elastic constants, from strained cells in the ground state's own method, give the speeds and the Debye temperature. Cahill's model gives the conductivity of a glass, and Slack's formula a rough one for the crystal, with no scattering calculated and the anharmonicity guessed from Poisson's ratio. In our test on 51 measured crystals, with r²SCAN's elastic constants, Slack's was typically off by a factor of 2.6, either way. The ground state's own program gives the stresses. Our own scripts fit the elastic constants to them, and apply the published formulas."}, "values": {"longitudinal_sound_speed_of_a_polycrystal_in_km/s": 4.69, "shear_sound_speed_of_a_polycrystal_in_km/s": 2.62, "Debye_mean_of_the_sound_speeds_in_km/s": 2.88, "highest_sound_speed_in_any_direction_in_km/s": 5.13, "lowest_sound_speed_in_any_direction_in_km/s": 2.29, "acoustic_impedance_of_a_polycrystal_in_MRayl": 37.0, "Debye_temperature_from_the_elastic_constants_in_K": 309, "least_lattice_thermal_conductivity_at_300_K_by_Cahill's_model_in_W/(m_K)": 0.67, "lattice_thermal_conductivity_at_300_K_by_Slack's_formula_in_W/(m_K)": null}, "structure": {"cell": {"a": 8.988}, "sites": [["Ca", "2a", 0, 0, 0], ["Fe", "8c", 0.25, 0.25, 0.25], ["Sb", "24g", 0, 0.1625, 0.3337]], "relaxed_in": "LDA", "starting_structure": "a calculated one from the Materials Project"}, "notes_on_the_results": {"notes": ["Sound, from the elastic constants by the DFT code's LDA: in a polycrystal 4.69 km/s lengthwise and 2.62 in shear, from a bulk modulus of 101 GPa, a shear modulus of 54.0 GPa and a density of 7.89 g/cm³. Its acoustic impedance is 37.0 MRayl.", "The three waves' speeds in km/s are 5.13, 2.29 and 2.29 along a. Over all directions they range from 2.29 to 5.13.", "Debye temperature: 309 K, from a mean speed of 2.88 km/s, which is over the single crystal's directions and weights the slowest waves most.", "Cahill's model gives 0.67 W/(m K) at 300 K for the conductivity that its lattice would have as a glass, which is roughly the least that it could have.", "In LDA it is a metal, whose electrons carry and scatter heat, so Slack's estimate is left out."]}, "run_times": {"this_calculation": ["LDA relaxation in a fixed cell for the elastic constants, 3 runs (17 atoms, 9×9×9 k-mesh, spin-polarised): from 62 s (3 steps) to 6.6 min (5 steps) on 16 vCPUs (AMD EPYC), summing to 14 min."]}}